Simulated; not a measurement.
{"formula": "Cu2CoBr6", "space_group": "Ibam", "property": "magnetic ground state among collinear orders", "method": {"name": "r²SCAN+U+rVV10 (U = 3 eV on Cu and 2.3 eV on Co)", "program": "dft", "known_error": "On oxides and halides with a U in our tests, it told rightly whether a magnet has a net moment or is an antiferromagnet in 158 of 184, missed measured ordered moments by 0.3 μB on average, and gave an order to 10 of 11 that really have none. Its competing phases and elements may have used any of our builds. Put on one zero, their energies agreed within 0.13 meV per atom in nine of ten, but about one magnetic run in fifty ended in another state."}, "notes": ["The moments are spins alone, and a site's is that within a sphere whose radius is about 0.4 of its atom's shortest bond.", "A label such as Br2 counts that element's sites, in the structure's order.", "In our tests on five chlorides and bromides, the gap in r²SCAN with a U was up to 1.5 eV too narrow.", "Where Cu is beyond divalent, the gap and the moments can be false: r²SCAN with a U gave both to LaCuO₃, whose films are paramagnetic metals (Wang et al., arXiv:2504.07369, 2025)."], "caution": "Some of these results are doubtful; see the notes after them.", "structure": {"cell": {"a": 6.237, "b": 11.953, "c": 13.101}, "sites": [["Cu", "8j", 0.1478, 0.1774, 0], ["Co", "4a", 0, 0, 0.25], ["Br", "8j", 0.2244, 0.8678, 0], ["Br", "16k", 0.2446, 0.3766, 0.3337]], "relaxed_in": "r²SCAN+U+rVV10 (U = 3 eV on Cu and 2.3 eV on Co)", "starting_structure": "a calculated one from the Alexandria database"}, "values": {"magnetic_order": "antiferromagnetic", "kind_of_order_is_decided_in_this_method": true, "net_moment_μB_per_formula_unit": 0.0, "site_moments_μB": {"Cu": [0.47, -0.47], "Co": [2.61, -2.61], "Br2": [0.12, -0.12, 0.05, -0.05], "Br1": [0.14, -0.14]}, "list_of_orders": [{"order": "the ground state's order (spins opposed in none of the Cu–Cu pairs at 3.57 Å and half of the Co–Cu pairs at 4.01 Å)", "energy_meV_per_magnetic_atom": -6.5}, {"order": "Co opposed to Cu (spins opposed in none of the Cu–Cu pairs at 3.57 Å and all of the Co–Cu pairs at 4.01 Å)", "energy_meV_per_magnetic_atom": -1.2}, {"order": "parallel spins", "energy_meV_per_magnetic_atom": 0}, {"order": "spins opposed in all of the Cu–Cu pairs at 3.57 Å and half of the Co–Cu pairs at 4.01 Å", "energy_meV_per_magnetic_atom": 3.5}]}, "ground_state": {"method": "r²SCAN+U+rVV10", "program": "dft", "energy_above_hull_meV_per_atom": 103}, "notes_on_the_results": {"notes": ["By their coarse meshes of k-points, the list's energies can be several meV off.", "The crystal's relaxation began in space group C2/c with 18 atoms in the primitive cell, and ended within 0.03 Å of the higher symmetry of space group Ibam.", "Started from a learned potential's guess instead, DFT relaxes the crystal into another form, with space group C2/c and 26.90 Å³ per atom, which is 15 meV per atom lower, and which the energy above the hull doesn't count. That form is antiferromagnetic, with moments of up to 2.57 μB within atomic spheres.", "Spins are parallel out to 3.57 Å, and opposed in half of the Co–Cu pairs at 4.01 Å and in none of the Cu–Cu pairs at 4.62 Å. The spins form (001) layers 3.3 Å apart, two up and two down.", "This is the lowest state found from 19 collinear starts. The list's distances and energies, per Cu or Co atom, are from rougher runs with fewer k-points, on the structure relaxed from parallel spins. With the two compared states relaxed and with the full k-points, this state lies 6.9 meV per Cu or Co atom below parallel spins. The list leaves out further states, from +0.2 up.", "In its magnetic order, a distortion shifts atoms by up to 0.01 Å, which is averaged out in the structure that is given.", "The electrons with a U may settle in several states, and this is the lowest that a search found in this cell."]}}